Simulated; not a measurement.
{"formula": "Mg5Ni9P7", "space_group": "P-6", "property": "electric field gradients and quadrupole couplings", "method": {"name": "r²SCAN", "program": "our DFT code", "known_error": "In our tests on 74 crystals, 83 quadrupole couplings of various elements lay typically 10% from the measured ones, and within 25% four times in five, though small ones can be far off."}, "notes": ["The gradients are for atoms at rest. Vzz is the tensor's principal value of largest size. A coupling is the size of eQVzz/h, for the isotope's tabulated quadrupole moment Q (Stone, IAEA, INDC(NDS)-0833, 2021). A site's number counts its element's sites in the structure's order."], "caution": "Some of these results are doubtful; see the notes after them.", "structure": {"cell": {"a": 9.229, "c": 3.637}, "sites": [["Mg", "1a", 0, 0, 0], ["Mg", "1d", "1/3", "2/3", 0.5], ["Mg", "3j", 0.4394, 0.2126, 0], ["Ni", "3j", 0.1152, 0.727, 0], ["Ni", "3k", 0.027, 0.261, 0.5], ["Ni", "3k", 0.5022, 0.461, 0.5], ["P", "1f", "2/3", "1/3", 0.5], ["P", "3j", 0.0903, 0.4711, 0], ["P", "3k", 0.2403, 0.2204, 0.5]], "relaxed_in": "r²SCAN", "starting_structure": "a calculated one from the Materials Project"}, "values": {"sites": {"Mg1": {"Vzz_1e21_V_per_m2": -0.18, "asymmetry": 0.0, "Vzz_axis": "along c", "isotope": "25Mg", "quadrupole_coupling_size_MHz": 0.866, "highest_NQR_line_MHz": 0.26}, "Mg2": {"Vzz_1e21_V_per_m2": -0.32, "asymmetry": 0.0, "Vzz_axis": "along c", "isotope": "25Mg", "quadrupole_coupling_size_MHz": 1.54, "highest_NQR_line_MHz": 0.463}, "Mg3": {"Vzz_1e21_V_per_m2": 0.29, "asymmetry": 0.04, "Vzz_axis": "at right angles to c", "isotope": "25Mg", "quadrupole_coupling_size_MHz": 1.38, "highest_NQR_line_MHz": 0.414}, "Ni1": {"Vzz_1e21_V_per_m2": 3.57, "asymmetry": 0.57, "isotope": "61Ni", "quadrupole_coupling_size_MHz": 14.0, "highest_NQR_line_MHz": 7.36}, "Ni2": {"Vzz_1e21_V_per_m2": -3.15, "asymmetry": 0.85, "isotope": "61Ni", "quadrupole_coupling_size_MHz": 12.4, "highest_NQR_line_MHz": 6.87}, "Ni3": {"Vzz_1e21_V_per_m2": -5.36, "asymmetry": 0.54, "isotope": "61Ni", "quadrupole_coupling_size_MHz": 21.0, "highest_NQR_line_MHz": 11.0}, "P1": {"Vzz_1e21_V_per_m2": -2.34, "asymmetry": 0.0}, "P2": {"Vzz_1e21_V_per_m2": -2.83, "asymmetry": 0.51}, "P3": {"Vzz_1e21_V_per_m2": -3.23, "asymmetry": 0.57}}}, "ground_state": {"method": "r²SCAN", "program": "our DFT code", "energy_above_hull_meV_per_atom": 3, "magnetic_order": "none"}, "notes_on_the_results": {"notes": ["The gradient at Ni1, Ni2 and Ni3 is less sure than the known error says. In our repeats of gradients over 0.3 × 10²¹ V/m² that passed our other checks, our DFT code's and VASP's sizes differed by over a quarter at 17 of 48 sites of Ni and 12 of 44 of Ir, against 4% of all others.", "At Ni1, Ni2, Ni3, P1, P2 and P3, a coarser mesh of k-points may change the gradient by up to a quarter, or by 0.04 × 10²¹ V/m² where it is small.", "Where the asymmetry is near 1, Vzz's sign and axis say little."]}, "run_times": {"this_property": ["Our DFT code, r²SCAN single point with electric field gradients, 2 runs (21 atoms): 32 s (504 k-points) and 61 s (882 k-points) on 16 vCPUs (AMD EPYC)."]}}